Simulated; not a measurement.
{"formula": "CrIr", "space_group": "Pnma", "property": "Bader charges", "method": {"name": "r²SCAN, with Bader's analysis of the density", "program": "our DFT code", "known_error": "In our tests on over 100 crystals, our DFT code's and VASP's mean charges of an element differed by 0.01 e in the median, and by about 0.3 e at most, in perchlorates, where our DFT code's match a calculation with all the electrons."}, "notes": ["A Bader charge is not an oxidation state: in a salt it's usually smaller, and in an alloy it also counts how the atoms share the space.", "Our own script averages the atoms' charges, and gives any maximum of the density on a bond between two like atoms of a non-metal or metalloid to those atoms.", "Electrons between the atoms, as in an electride, count as an atom's unless the density has a maximum there.", "The values leave out spin–orbit coupling.", "The remaining notes are on the crystal's structure and ground state.", "r²SCAN puts the magnetic metals Cr, Fe and Co too low in energy beside many of their compounds, so one that has been made can seem unstable, most of all where that element is among its competing phases.", "r²SCAN can give a metal moments that are too large, or that the real one lacks, and can choose the wrong order."], "caution": "The crystal's structure or ground state is in some doubt; see the notes after the results.", "values": {"mean_charges_e": {"Cr": 0.92, "Ir": -0.92}, "mean_basin_volumes_Å3": {"Cr": 9.6, "Ir": 17.6}}, "structure": {"cell": {"a": 4.734, "b": 4.294, "c": 5.334}, "sites": [["Cr", "4c", 0.0922, 0.25, 0.127], ["Ir", "4c", 0.0933, 0.25, 0.6338]], "relaxed_in": "r²SCAN", "starting_structure": "a calculated one from the Alexandria database"}, "ground_state": {"method": "r²SCAN", "program": "our DFT code", "energy_above_hull_meV_per_atom": 80, "magnetic_order": "antiferromagnetic"}, "notes_on_the_results": {"notes": ["The remaining notes are on the crystal's structure and ground state.", "The crystal lies 80 meV per atom above another structure of this formula, one built by analogy with a form of WIr, in space group Pmma.", "In its magnetic order, a distortion shifts atoms by up to 0.01 Å, which is averaged out in the structure that is given."]}, "run_times": {"this_property": ["Our DFT code, r²SCAN single point with Bader charges (16 atoms, 432 k-points, spin-polarised): 75 s on 16 vCPUs (Intel Xeon)."]}}